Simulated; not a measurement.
{"formula": "AlAs", "space_group": "P6_3mc", "property": "point defect", "of": {"defect": "O on As's site"}, "method": {"name": "HSE06 supercell at one k-point, with the atoms held where r²SCAN left them after a search in PBEsol, and corrected for its size", "program": "VASP 6.6.1, with our DFT code for the band gap and the permittivities, and pydefect 0.10.1 for the correction"}, "notes": ["Charges from +1 to −3 were calculated, in a supercell of 48 atoms whose images lie 10.4 Å apart. There, at one mean-value k-point, away from Γ, VASP relaxed 20 defect structures with PBEsol, and then, with r²SCAN, the best at each charge that the defect held. A relaxation stops, often at its first step in the second functional, once it is predicted to gain under 4 meV more in the first or 8 meV in the second, and that gain is counted. One that runs out of steps may have up to 50 meV left. The size correction (after Kumagai and Oba) uses a static permittivity of 10.0 to 10.7 by axis.", "Only the nearest neighbours are listed, so longer bonds may be left out.", "The remaining notes are on the crystal's structure and ground state.", "The gap in r²SCAN is typically 20 to 30% too narrow, by our tests."], "caution": "Some of these results are doubtful; see the notes after them.", "structure": {"cell": {"a": 4.007, "c": 6.586}, "sites": [["Al", "2b", "1/3", "2/3", 0], ["As", "2b", "1/3", "2/3", 0.3744]], "relaxed_in": "r²SCAN", "starting_structure": "a calculated one from the Alexandria database"}, "values": {"host_band_gap_eV": 2.39, "stable_charges": [1, 0, -1], "transition_levels": [{"charges": "+1/0", "above_valence_band_eV": 1.37, "below_conduction_band_eV": 1.02}, {"charges": "0/-1", "above_valence_band_eV": 1.38, "below_conduction_band_eV": 1.01}]}, "ground_state": {"method": "r²SCAN", "program": "our DFT code", "energy_above_hull_meV_per_atom": 6, "magnetic_order": "none"}, "notes_on_the_results": {"notes": ["VASP then ran HSE06 on four of the defect's structures and on the perfect cell, with the atoms held. Those are the states that were stable in r²SCAN or might become so, and the hybrid hasn't tested any other charge. The valence-band top is the perfect cell's highest level, moved by r²SCAN's step from its k-point to the true top, and the gap of 2.4 eV is HSE06's by our DFT code.", "As the Fermi level rises through the gap, the defect's charge goes from +1 to 0, then −1. (+1/0) lies 1.37 eV above the valence-band top and 1.02 eV below the conduction-band bottom. (0/−1) lies 1.38 eV above the valence-band top and 1.01 eV below the conduction-band bottom.", "Counting from the valence-band top, the study from r²SCAN's energies, in the same gap, has (+1/0) at 1.31 eV; (0/−1) at 1.41 eV.", "At a charge of +1, it has 3 Al at 1.93 Å, where As had 4 Al at 2.46 Å (of which 1 Al is now 3.65 Å away), and lies 0.6 Å off the site. At a charge of 0, with one unpaired electron and 38% of the atoms' spin on one Al, it has 3 Al at 1.91 Å, where As had 4 Al at 2.46 Å (of which 1 Al is now 3.27 Å away), and lies 0.7 Å off the site. At a charge of −1, it has 3 Al at 1.86 to 1.96 Å, where As had 4 Al at 2.46 Å (of which 1 Al is now 3.17 Å away), and lies 0.9 Å off the site, and one Al atom has moved 0.9 Å towards the defect's site.", "The charge 0 is stable by only 0.01 eV, which is within this method's error, so it may not be stable at all.", "The remaining notes are on the crystal's structure and ground state.", "The crystal lies 6 meV per atom above another structure of this formula, a measured one (COD 1540257) in space group F-43m."], "on_the_method": {"known_error": "Twenty donors' levels were 0.13 eV from measured ones on average, but the eight deeper than 0.1 eV were 0.3 off and the worst 1.2."}}, "run_times": {"this_property": ["Our DFT code, r²SCAN single point (4 atoms, 144 k-points): 5 s on 4 vCPUs (Intel Xeon).", "Our DFT code, HSE06 single point with band energies (4 atoms, 144 k-points, bands at 1 k-point): 11 s on 16 vCPUs (Intel Xeon).", "Our DFT code, r²SCAN single point with band energies (4 atoms, 245 k-points, bands at 4 k-points): 6 s on 4 vCPUs (Intel Xeon).", "Our DFT code, r²SCAN DFPT Γ-point phonons, permittivity and Born charges with their ground state (4 atoms, 196 k-points, 600-point k-mesh for the density and further k-points of its own for the field's response): 38 s on 4 vCPUs (AMD EPYC).", "pydefect, finite-size charge corrections, 23 runs: 2 to 4 s each on 4 vCPUs, summing to 62 s.", "Its runs, timed or not, include those on the perfect crystal, and the semilocal search for the defect's structures."]}}